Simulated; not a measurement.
{"formula": "ZnSiP2", "space_group": "I-42d", "property": "the elastic constants, and the bulk, shear and Young's moduli", "method": {"name": "small strains, starting from the crystal as relaxed in optB88-vdW", "program": "VASP 6.6.1", "run_in": "optB88-vdW", "as_run": ["VASP strained the relaxed crystal, in optB88-vdW."], "in_general": "The cell is strained slightly along each independent direction, its atoms are relaxed, and the elastic constants are read from the stresses, in the ground state's own method and magnetic order. The moduli are Hill's means for a dense polycrystal at 0 K. They say how a perfect crystal gives at first, and nothing of when it yields or breaks. Our DFT code, VASP or ABINIT gives the forces and stresses, and our own scripts fit the constants to them. Outside our DFT code they also relax the atoms, and they correct VASP's stress for its cutoff."}, "notes": ["VASP strained the relaxed crystal, in optB88-vdW."], "structure": {"cell": {"a": 5.416, "c": 10.538}, "sites": [["Zn", "4a", 0, 0, 0], ["Si", "4b", 0, 0, 0.5], ["P", "8d", 0.2669, 0.25, 0.125]], "relaxed_in": "optB88-vdW", "starting_structure": "a calculated one from the Open Quantum Materials Database"}, "values": {"bulk_modulus_in_GPa": 85, "shear_modulus_in_GPa": 54, "Young's_modulus_in_GPa": 134}, "notes_on_the_results": {"notes": ["Elastic constants in GPa (atoms relaxed under strains of about 1%, x along a and y in the plane of a and b): C₁₁ = 135, C₁₂ = 56.6, C₁₃ = 61.4, C₃₃ = 133, C₄₄ = 71.0, C₆₆ = 68.4.", "A polycrystal, by Hill's mean: bulk modulus 84.7 GPa, shear modulus 54.4 GPa, Young's modulus 134 GPa, Poisson's ratio 0.24."]}, "run_times": {"this_calculation": ["The learned potential PET-OMat, finite-difference Hessian to precondition DFT's relaxation, 4 runs (8 atoms): 10 to 14 s each on 4 vCPUs (AMD EPYC), summing to 50 s.", "VASP, optB88-vdW relaxation in a fixed cell for the elastic constants, 4 runs (8 atoms, 147 k-points, 2 steps): 62 s to 2.1 min each on 16 vCPUs, summing to 5.8 min.", "Together these used 97 vCPU-minutes."]}}